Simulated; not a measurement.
{"property": "capture of carriers at a defect's level", "host": "wurtzite GaN", "formula": "GaN", "space_group": "P6_3mc", "defect": "Mn on a site of Ga next to Zn on a site of Ga", "symbol": "Mn_Ga–Zn_Ga", "level": "(0/-1)", "series": ["Capture at the levels of Mn_Ga–Zn_Ga in wurtzite GaN", "Capture at the (0/-1) level of Mn_Ga in wurtzite GaN, alone and with a neighbouring defect", "Capture at the (0/-1) level of Zn_Ga in wurtzite GaN, alone and with a neighbouring defect"], "method": "Every value is calculated by DFT, and not measured, in our plane-wave PAW DFT code. Each is under its method's name: the screened hybrid HSE06; DD-r²SCAN, which is r²SCAN with a share of 1/ε∞ = 0.184 of unscreened exact exchange; the middle-range hybrid HISS; or plain r²SCAN, whose gap is too narrow. The cell has 156 sites, on r²SCAN's lattice, with one mean-value k-point and smooth cutoffs centred on 480 eV (HSE06 and HISS) and 510 eV (DD-r²SCAN and r²SCAN). Each charge's start came from a search of many sites, shapes and spins in r²SCAN and HSE06, on an earlier build. HSE06 relaxed those starts. To find two states that a downhill path joins, one charge's structure is then given the other charge and relaxed. Each method relaxed both states at those spins, and followed each along the line through the minima, with closed shells kept unpolarised. Lower electronic states were searched for at both minima's structures, and not at the other points. The points take a looser SCF tolerance than the default, which moved a test's energy by under 0.2 meV. Where the carrier leaves its orbital on the defect, the difference of the two curves is extended as a straight line. Levels have Kumagai and Oba's correction (Phys. Rev. B 89, 195205), and count from that method's own band edges. The ions beyond the cell are added, as a second vibration that a point charge displaces, to the relaxation energies, Huang–Rhys factors, light, barriers and cross-sections. Cross-sections follow Alkauskas, Yan and Van de Walle (Phys. Rev. B 90, 075202), on each method's anharmonic curves. All take HSE06's electron–phonon coupling with the bands within 26 meV of the edge, uncorrected for the cell's charge, and a point charge's Sommerfeld factor at HSE06's harmonic mean mass. That analysis is by our own code. There is no spin–orbit coupling, dispersion term, vibrational entropy or narrowing of the gap by vibrations.", "lab_check": {"result": "This kind missed most of the marks that were set before it was compared with measurements. Only its levels passed. The figures are HSE06's, mostly for Si, Ge and GaN, and no gate oxide or silicon nitride was checked.", "levels": "Passed in HSE06 and DD-r²SCAN, and missed in the other two. 55 of 57 were found, and missed by 0.13 eV on average (10% of the gap), and by up to 0.67. DD-r²SCAN's missed by 0.13, HISS's by 0.18 and r²SCAN's by 0.28. Differences within a host missed by 0.14 eV, which is 90% of their mean size, though those over 0.2 eV had the right sign in 93% of pairs. The only three in oxides (Ga₂O₃ and ZnO) were all about 0.4 eV too shallow (34 to 71% of their depth). HSE06's gaps of GaN and AlN are 8% too narrow, and the other hybrids' 5 to 16% too wide. Oxides' gaps may be further off.", "relaxation_energies": "Missed. 20 were too large by 0.17 eV on average (53% of the measured mean), as an offset and not a factor, and the other hybrids' were larger still. In GaN about 0.07 eV of that comes from how the measured ones are defined. Changes within a host were good to 28%, and those over 0.1 eV had the right sign in 96% of pairs. Ten phonon energies were 37% too low, largely as they leave out the ions beyond the cell.", "light": "Missed. All 16 energies were too low, by 0.45 eV on average (17%; DD-r²SCAN's missed by 12% and HISS's by 11%) and by up to 1.3 in ZnO, though changes over 0.2 eV within a host all had the right sign. Ten widths in GaN were within 11% on average, but their order was unreliable.", "cross_sections": "Missed badly. 30 of 44 got a value. The 16 that release under three times their relaxation energy were off by a median factor of 10, and by up to 10⁵. The other 14 were off by a median factor of about 6,000, and by up to 10¹⁰ or more, nearly all too low, as were all 7 at attractive centres.", "barriers": "Missed. The cross-sections' own had a value for only 11, which missed by 0.02 eV on average, or as much as their size. Of the 16 classical barriers on the curves, 8 were under 0.1 eV, and the rest were 0.12 to 2.3 eV. So a high barrier or a small cross-section here doesn't show that the real capture is slow."}, "known_error": "A random sample, of 69 levels of 25 defects, was repeated in HSE06 in a cell about twice as large, at one k-point. In gaps over 2 eV the levels moved by 0.3% of the gap on average, the relaxation energies by 1.5% of their mean and the barriers by 5% of theirs. In narrower gaps those were 1.3%, 7% and 27%, the last mostly in a few cases. Cross-sections typically moved under twofold, but at worst by over 10⁵ (in Ge). By the later, fuller set of those repeats, about one in nine distances between the minima, and one in seven Huang–Rhys factors, moved by 10% or more. Searching 26 crossings in all coordinates changed their barriers by about 20% of their mean, and lowered 5 by over 0.1 eV. In a small cell, VASP's HSE06 repeated 172 sums of the two relaxation energies to 0.3% of their mean in the wider gaps, and to 0.5% in the narrower. In one more it ended in another electronic state, and was 55% higher. A barrier that rests on an extended curve is rough. Searching 61 defects again, with three times the random moves, found a lower state at 7 of their 183 stable charges (4%).", "definitions": "Q is the mass-weighted distance along the straight line from the higher charge's minimum (x = 0) to the lower's (x = 1). A charge's relaxation energy is its energy at the other's structure above its own minimum. Its phonon energy is from the cell's curvature along Q about that minimum, and its Huang–Rhys factor counts the phonons in its relaxation. A barrier on the curves is the least classical energy at which the two states meet, with the carrier at its band's edge. Tunnelling or a crossing off the line can make a real activation energy far lower, and a repulsive centre's field adds to it. Marcus's is (released − λ)²/4λ, for the mean relaxation energy λ, where the two are within twofold. A capture is inverted if it releases more than the final charge's relaxation energy. Light's energies are vertical ones, between the level and that band's edge. They're given where they lie in the gap and both charges keep the carrier on the defect, and don't show that it glows. A width is at half height, for a Gaussian. It takes one vibration along the line for all those in the cell, and so is narrower than they would give wherever soft and stiff ones both take part. A cross-section is for direct capture by many phonons alone, into one final structure, and is the coefficient over √(3kT/m), with the density-of-states mass. It leaves out capture through excited or hydrogen-like states, other vibrations, Auger capture and light, so a real one can be far larger. The carrier is taken to be in its band, though many oxides trap holes by themselves. A host's atom between the sites, with an empty site beside it, has sometimes just swung aside by about 1 Å, with its bonds whole. A small v is a vacancy.", "band_gap_eV": {"HSE06": 3.21, "DD-r²SCAN": 3.69, "HISS": 4.06, "r²SCAN": 2.36}, "level_above_valence_band_eV": {"HSE06": 1.33, "DD-r²SCAN": 1.48, "HISS": 1.32, "r²SCAN": 1.25}, "distance_between_the_minima_u½Å": {"HSE06": 1.36, "DD-r²SCAN": 1.34, "HISS": 1.32, "r²SCAN": 1.42}, "longest_move_of_an_atom_Å": {"HSE06": 0.15, "DD-r²SCAN": 0.15, "HISS": 0.15, "r²SCAN": 0.14}, "part_of_each_relaxation_energy_from_ions_beyond_the_cell_eV": 0.14, "states": [{"charge": 0, "net_spin_μB": 3, "structure_in_HSE06": "One Zn lies on a 4-fold site of Ga, with 4 N at 2.00 to 2.13 Å. One Mn lies on a 4-fold site of Ga, with 4 N at 1.80 to 1.94 Å. Those two atoms are 3.20 Å apart.", "relaxation_energy_eV": {"HSE06": 0.59, "DD-r²SCAN": 0.57, "HISS": 0.59, "r²SCAN": 0.55}, "phonon_energy_meV": {"HSE06": 48, "DD-r²SCAN": 48, "HISS": 50, "r²SCAN": 43}, "Huang_Rhys_factor": {"HSE06": 11.0, "DD-r²SCAN": 10.0, "HISS": 11.0, "r²SCAN": 11.0}}, {"charge": -1, "net_spin_μB": 4, "structure_in_HSE06": "One Zn lies on a 4-fold site of Ga, with 4 N at 2.02 to 2.08 Å. One Mn lies on a 4-fold site of Ga, with 4 N at 1.88 to 2.01 Å. Those two atoms are 3.10 Å apart.", "relaxation_energy_eV": {"HSE06": 0.7, "DD-r²SCAN": 0.7, "HISS": 0.75, "r²SCAN": 0.62}, "phonon_energy_meV": {"HSE06": 49, "DD-r²SCAN": 49, "HISS": 52, "r²SCAN": 44}, "Huang_Rhys_factor": {"HSE06": 13.0, "DD-r²SCAN": 13.0, "HISS": 13.0, "r²SCAN": 12.0}}], "electron_capture": {"reaction": "Mn_Ga–Zn_Ga(0) + e⁻ → Mn_Ga–Zn_Ga(-1)", "centre": "neutral", "energy_released_eV": {"HSE06": 1.89, "DD-r²SCAN": 2.21, "HISS": 2.74, "r²SCAN": 1.12}, "barrier_rests_on_an_extended_curve_in": "HSE06, DD-r²SCAN and HISS", "Marcus's_barrier_eV": {"HSE06": 0.59, "DD-r²SCAN": 0.99, "HISS": 1.59, "r²SCAN": 0.12}, "emitted_light_eV": {"HSE06": 1.18, "DD-r²SCAN": 1.52, "HISS": 1.99, "r²SCAN": 0.5}, "its_width_at_0_K_eV": {"HSE06": 0.49, "DD-r²SCAN": 0.5, "HISS": 0.53}, "absorbed_light_that_frees_the_carrier_eV": {"HSE06": 2.48, "DD-r²SCAN": 2.79, "HISS": 3.34, "r²SCAN": 1.66}, "doubts_on_the_cross_section": "The coupling is that of one of several orbitals of nearly the same energy, so the carrier's own may differ.", "direct_multiphonon_cross_section_at_300_K_cm²": {"HSE06": 2.8e-22, "DD-r²SCAN": 2.9e-24, "HISS": "under 1e-24", "r²SCAN": 2.6e-19}, "in_HSE06": {"coupling_eV_per_u½Å": 0.0009, "coupling_taken_at": "Mn_Ga–Zn_Ga(-1)", "Sommerfeld_factor_at_300_K": 1.0, "coefficient_at_300_K_cm³_per_s": 7.4e-15, "cross_section_cm²": {"150 K": 1.2e-22, "450 K": 8.9e-22}, "its_activation_energy_near_300_K_eV": 0.06}}, "hole_capture": {"reaction": "Mn_Ga–Zn_Ga(-1) + h⁺ → Mn_Ga–Zn_Ga(0)", "centre": "attractive", "energy_released_eV": {"HSE06": 1.33, "DD-r²SCAN": 1.48, "HISS": 1.32, "r²SCAN": 1.25}, "barrier_rests_on_an_extended_curve_in": "HSE06, DD-r²SCAN, HISS and r²SCAN", "Marcus's_barrier_eV": {"HSE06": 0.18, "DD-r²SCAN": 0.28, "HISS": 0.15, "r²SCAN": 0.19}, "emitted_light_eV": {"HSE06": 0.73, "DD-r²SCAN": 0.9, "HISS": 0.72, "r²SCAN": 0.7}, "its_width_at_0_K_eV": {"HSE06": 0.4, "DD-r²SCAN": 0.39, "HISS": 0.4, "r²SCAN": 0.38}, "absorbed_light_that_frees_the_carrier_eV": {"HSE06": 2.03, "DD-r²SCAN": 2.17, "HISS": 2.07, "r²SCAN": 1.87}, "doubts_on_the_cross_section": "An attractive centre often captures much faster through its hydrogen-like states.", "direct_multiphonon_cross_section_at_300_K_cm²": {"HSE06": 1.2e-15, "DD-r²SCAN": 6.4e-17, "HISS": 1.4e-15, "r²SCAN": 1.5e-15}, "its_range_among_the_hybrids_in_decades": 1.3, "in_HSE06": {"coupling_eV_per_u½Å": 0.068, "coupling_taken_at": "Mn_Ga–Zn_Ga(0)", "Sommerfeld_factor_at_300_K": 12.0, "coefficient_at_300_K_cm³_per_s": 1.2e-08, "cross_section_cm²": {"150 K": 1.4e-15, "450 K": 1.6e-15}, "its_activation_energy_near_300_K_eV": 0.01}}, "agreement_between_methods": {"the_level_lies": {"in the gap's lower half": "HSE06, DD-r²SCAN and HISS", "in the gap's upper half": "r²SCAN"}, "the_lower_barrier_on_the_curves_is": {"the hole's": "HSE06, DD-r²SCAN and HISS", "the electron's": "r²SCAN"}, "the_electron's_capture_is": {"inverted": "HSE06, DD-r²SCAN, HISS and r²SCAN"}, "the_hole's_capture_is": {"inverted": "HSE06, DD-r²SCAN, HISS and r²SCAN"}, "range_of_λ_among_the_hybrids_as_percent_of_its_mean": 6}, "atoms_in_HSE06": {"orbital_that_takes_the_carrier": "By Löwdin's projections at x = 0.5 and one k-point, which can make like atoms differ, it has 38% on Mn1 (mostly d), 26% on N2 (mostly p) and 13% on N1 (mostly p), and 2% on the half of the atoms that is furthest from the defect.", "bonds_and_near_distances_that_change_most_Å_from_0_to_-1": ["N2–Mn1 1.871 → 2.006", "Ga2–N2 2.000 → 1.919", "N1–Mn1 1.804 → 1.882", "N3–Mn1 1.936 → 2.005", "N2–Ga1 2.006 → 1.940", "N4–Mn1 1.942 → 2.006"], "columns": "atom | place at x = 0, in Å from the defect's middle | move to x = 1, in Å | moments at x = 0 and 1, in μB | Bader charges likewise", "nearest_atoms": ["Zn1 | -0.81 -0.47 1.29 | 0.04 0.03 -0.03 | 0.00 0.00 | 1.13 1.12", "Mn1 | 0.81 0.47 -1.29 | -0.02 -0.01 0.03 | 2.95 3.68 | 1.65 1.55", "N1 | 0.91 0.53 0.51 | 0.04 0.02 0.11 | -0.08 -0.04 | -1.46 -1.57", "N2 | -0.72 -0.42 -1.91 | -0.11 -0.06 -0.08 | -0.06 0.07 | -1.54 -1.71", "N3 | 2.38 -0.48 -1.91 | 0.05 -0.01 0.00 | 0.04 0.04 | -1.63 -1.68", "N4 | 0.78 2.31 -1.91 | 0.01 0.04 -0.01 | 0.04 0.04 | -1.64 -1.68", "N5 | -0.77 -2.36 0.63 | 0.00 0.00 -0.01 | 0.00 0.00 | -1.67 -1.68", "N6 | -2.43 0.51 0.63 | 0.00 0.00 -0.01 | 0.00 0.00 | -1.67 -1.68", "N7 | -0.77 -0.44 3.30 | 0.00 0.00 0.00 | -0.01 -0.01 | -1.67 -1.67", "Ga1 | -2.38 0.50 -1.27 | 0.00 -0.03 -0.03 | 0.01 0.01 | 1.69 1.68", "Ga2 | -0.76 -0.44 -3.91 | -0.03 -0.02 0.01 | 0.01 0.01 | 1.68 1.69"]}, "curves_in_HSE06": {"columns": "x | Q in u½Å | the cell's energy in eV above its own minimum, of Mn_Ga–Zn_Ga(0) | of Mn_Ga–Zn_Ga(-1). Brackets mark a point that the curve leaves out, as one charge's electrons are changing their state there or before it, and a dash one that wasn't obtained.", "points": ["-2.03 | -2.76 | 2.618 | –", "-1.53 | -2.08 | 1.418 | –", "-1.03 | -1.41 | 0.620 | (2.404)", "-0.53 | -0.73 | 0.156 | 1.351", "0.00 | 0.00 | 0.000 | 0.560", "0.25 | 0.34 | 0.031 | 0.311", "0.50 | 0.68 | 0.121 | 0.136", "0.75 | 1.02 | 0.262 | 0.033", "1.00 | 1.36 | 0.450 | 0.000", "1.51 | 2.06 | 0.944 | 0.132", "2.09 | 2.85 | (1.622) | 0.585", "2.71 | 3.70 | – | 1.381", "3.40 | 4.63 | – | 2.578"]}, "host_crystal": {"primitive_cell_Å": ["3.1839 0.0000 0.0000", "-1.5920 2.7574 0.0000", "0.0000 0.0000 5.1846"], "supercell_matrix": [[3, -1, 1], [-2, -3, 2], [1, -2, -2]], "nearest_image_Å": 12.6, "means_over_directions_in_r²SCAN": {"optical_permittivity": 5.43, "static_permittivity": 9.95, "mean_longitudinal_optical_phonon_meV": 91}, "masses_of_one_band_and_valley_in_HSE06": {"electron": {"density_of_states": 0.2, "harmonic_mean": 0.2}, "hole": {"density_of_states": 1.4, "harmonic_mean": 0.51}}}, "run_times": ["HSE06 relaxation and search for lower electronic states in our DFT code, 3 runs (156 atoms): 32 to 44 s each on one H100.", "HSE06 in our DFT code: both charges' relaxations, the points of both curves, and the searches for lower electronic states (156 atoms): 301 s on one H100.", "HSE06 relaxation of the perfect supercell, and band edges in the primitive cell, in our DFT code (156 atoms): 19 s on one H200.", "HSE06 electron–phonon couplings with the band edges in our DFT code (156 atoms): 186 s on one H100.", "DD-r²SCAN in our DFT code: both charges' relaxations, the points of both curves, and the searches for lower electronic states (156 atoms): 319 s on one H100.", "DD-r²SCAN relaxation of the perfect supercell, and band edges in the primitive cell, in our DFT code (156 atoms): 17 s on one H200.", "HISS in our DFT code: both charges' relaxations, the points of both curves, and the searches for lower electronic states (156 atoms): 323 s on one H100.", "HISS relaxation of the perfect supercell, and band edges in the primitive cell, in our DFT code (156 atoms): 28 s on one H200.", "r²SCAN in our DFT code: both charges' relaxations, the points of both curves, and the searches for lower electronic states (156 atoms): 1,473 s on 32 vCPUs (AMD EPYC 9755).", "r²SCAN relaxation of the perfect supercell, and band edges in the primitive cell, in our DFT code (156 atoms): 12 s on one H200."]}